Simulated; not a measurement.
{"formula": "Zn5TeSe4", "space_group": "I-4m2", "property": "elastic stiffness", "method": {"name": "r²SCAN, from the stresses under strains of about 1% with the atoms relaxed, at 0 K", "program": "dft", "known_error": "In our tests of r²SCAN on semiconductors and insulators without moments, the bulk modulus was typically 6% from the measured one (167 crystals), and the shear modulus 4%, mostly too high (57)."}, "notes": ["The constants are the independent ones, in Voigt's notation, with x along a and y in the plane of a and b.", "The first three moduli are a polycrystal's, as Hill's means of Reuss's and Voigt's bounds, and they give the sound speeds and the Debye temperature. The hydrostatic bulk modulus is a single crystal's, in the limit of zero pressure. The minimum conductivity is Cahill's estimate of what vibrations alone would carry in the same solid fully disordered, at high temperature, and isn't the crystal's.", "An elastically stable crystal can still have unstable vibrations.", "The values leave out spin–orbit coupling.", "The remaining notes are on the crystal's structure and ground state.", "The gap in r²SCAN is typically 20 to 30% too narrow, by our tests.", "With spin–orbit coupling a gap in r²SCAN is usually too narrow, so it needn't be nearer the real one than the gap without."], "structure": {"cell": {"a": 4.078, "c": 28.681}, "sites": [["Zn", "2a", 0, 0, 0], ["Zn", "4e", 0, 0, 0.1937], ["Zn", "4e", 0, 0, 0.4033], ["Te", "2c", 0, 0.5, 0.25], ["Se", "4f", 0, 0.5, 0.0483], ["Se", "4f", 0, 0.5, 0.6451]], "relaxed_in": "r²SCAN", "starting_structure": "a calculated one from the Materials Project"}, "values": {"bulk_modulus_GPa": 61.6, "shear_modulus_GPa": 28.9, "young_modulus_GPa": 74.9, "poisson_ratio": 0.3, "elastically_stable": true, "elastic_constants_GPa": {"C11": 108, "C12": 28.1, "C13": 49.4, "C33": 84.4, "C44": 39.1, "C66": 18.5}, "density_g_per_cm3": 5.37, "hydrostatic_bulk_modulus_GPa": 61.6, "bulk_modulus_bounds_GPa": [61.6, 61.6], "shear_modulus_bounds_GPa": [26.8, 30.9], "universal_anisotropy_index": 0.76, "bulk_over_shear_modulus": 2.13, "young_moduli_along_x_y_z_GPa": [79.0, 79.0, 48.5], "linear_compressibilities_along_x_y_z_per_TPa": [5.3, 5.3, 5.64], "longitudinal_sound_speed_km_per_s": 4.32, "transverse_sound_speed_km_per_s": 2.32, "mean_sound_speed_km_per_s": 2.59, "debye_temperature_K": 268, "minimum_lattice_thermal_conductivity_W_per_m_K": 0.6}, "ground_state": {"method": "r²SCAN", "program": "dft", "energy_above_hull_meV_per_atom": 15, "magnetic_order": "none"}, "run_times": {"this_property": ["r²SCAN relaxation in a fixed cell for the elastic constants, 2 runs (10 atoms, 81 k-points, 4 steps): 15 to 17 s each on 16 vCPUs (AMD EPYC).", "r²SCAN relaxation in a fixed cell for the elastic constants, 3 runs (10 atoms, 81 k-points): from 22 s (2 steps) to 40 s (3 steps) on 4 vCPUs (AMD EPYC), summing to 95 s.", "Together these used 15 vCPU-minutes."]}}